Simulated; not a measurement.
{"formula": "LiAgZnF4", "space_group": "Imma", "property": "relaxed structure and formation energy", "method": {"name": "r²SCAN", "program": "dft", "known_error": "On oxides and halides in our tests, it missed measured formation enthalpies by 0.07 eV per atom and volumes by 1% on average. Its competing phases and elements may have used any of our builds. Put on one zero, their energies agreed within 0.13 meV per atom in nine of ten, but about one magnetic run in fifty ended in another state."}, "notes": ["A learned potential took the relaxation's first steps, and DFT finished it. No distortion of lower symmetry was looked for, except any that an order of spins or orbitals brings, so the crystal may be unstable against one.", "The hull is built from a list of measured and predicted phases of these elements, in the same method. Most of those were relaxed by a learned potential and then loosely by DFT, which in a few left the potential's cell as it was.", "In our tests the cohesive energies of 22 transition metals missed by 0.4 eV per atom on average, and a compound carries its elements' errors in proportion.", "A label such as F1 counts that element's sites, in the structure's order.", "The formation energy is relative to bcc Li, fcc Ag, hcp Zn and F₂ molecules.", "Our list of phases has no other structure of this formula, so none was compared.", "r²SCAN puts Cu's and Ag's filled d levels too high, so such a compound's gap is typically 1 to 2 eV too narrow, and can close."], "values": {"formation_energy_eV_per_atom": -2.292, "energy_above_hull_meV_per_atom": 63, "cohesive_energy_eV_per_atom": 3.64, "band_gap_eV": 2.29, "gap_is_direct": false, "least_direct_gap_eV": 2.38, "density_g_per_cm3": 4.81, "volume_Å3_per_atom": 12.65, "magnetic_order": "none", "dimensions_of_bonding": 3, "is_polar": false, "nearest_neighbours_Å": {"Li–F": 1.98, "Zn–F": 2.01, "Ag–F": 2.23}, "neighbours": {"Li": "6 F (4 at 1.98 and 2 at 2.34 Å) [LiF₆ octahedron, uneven bonds, angles 76 to 104°]", "Ag": "4 F (2 at 2.23 and 2 at 2.32 Å) [AgF₄, with angles of 86, 111 and 120°]", "Zn": "6 F (2 at 2.01 and 4 at 2.07 Å) [ZnF₆ octahedron, angles 77 to 103°]", "F1": "2 Li at 1.98 Å, 1 Zn at 2.01 Å and 1 Ag at 2.23 Å", "F2": "2 Zn at 2.07 Å (102° apart), 1 Ag at 2.32 Å and 1 Li at 2.34 Å"}, "shortest_distances_of_other_pairs_Å": {"Li–Li": 2.88, "Li–Zn": 3.21, "Ag–Ag": 3.23, "Zn–Zn": 3.23, "Ag–Zn": 3.49, "Li–Ag": 3.61}, "lowest_mixture_of_other_formulas": [{"formula": "AgZnF3", "space_group": "R-3c", "share_of_atoms": 0.714, "formation_energy_eV_per_atom": -2.028, "structure_is_by_analogy": true}, {"formula": "LiF", "space_group": "Fm-3m", "share_of_atoms": 0.286, "formation_energy_eV_per_atom": -3.171, "structure_is_from": "the Materials Project"}], "energy_above_that_mixture_meV_per_atom": 63}, "structure": {"cell": {"a": 5.768, "b": 6.457, "c": 9.506}, "sites": [["Li", "4c", 0.25, 0.25, 0.25], ["Ag", "4e", 0, 0.25, 0.674], ["Zn", "4a", 0, 0, 0], ["F", "8h", 0, 0.0499, 0.2087], ["F", "8i", 0.2246, 0.25, 0.0045]], "relaxed_in": "r²SCAN", "before_relaxation": {"source": "a calculated one from the Alexandria database", "space_group": "Imma", "cell": {"a": 6.028, "b": 6.594, "c": 9.505}, "sites": [["Li", "4c", 0.25, 0.25, 0.25], ["Ag", "4e", 0, 0.25, 0.6684], ["Zn", "4a", 0, 0, 0], ["F", "8h", 0, 0.0497, 0.2121], ["F", "8i", 0.2193, 0.25, 0.0046]]}}, "notes_on_the_results": {"notes": ["Through its 6 F, Li shares edges with 2 Li and 4 Zn, and corners with 6 Ag. Through its 4 F, Ag shares corners with 6 Li and 6 Zn. Through its 6 F, Zn shares edges with 4 Li and 2 Zn, and corners with 6 Ag.", "No moments survive from a start with parallel spins.", "The band gap is indirect, from the zone-boundary point k = (0.5, 0, 0.5) to Γ. The least direct gap lies at Γ. Here k is in the reciprocal axes of the conventional cell."]}, "run_times": {"relaxation_and_ground_state": ["The learned potential PET-MAD, first guess at the structure, which DFT may not use (14 atoms): 10 s on 4 vCPUs (AMD EPYC).", "r²SCAN single point, 2 runs (14 atoms): 14 s (4×4×4 k-mesh, spin-polarised) and 18 s (240 k-points) on 4 vCPUs (Intel Xeon).", "r²SCAN relaxation (14 atoms, 4×4×4 k-mesh, 7 steps): 23 s on 4 vCPUs (Intel Xeon).", "r²SCAN single point with band energies, 2 runs (14 atoms, 48 k-points): 11 s (bands at 18 k-points) and 16 s (bands at 76 k-points) on 4 vCPUs (Intel Xeon).", "Together these used 6.1 vCPU-minutes."]}}